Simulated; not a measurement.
{"formula": "Tl2SrNpBr8", "space_group": "P2/m", "property": "band gap", "method": {"name": "HSE06, without phonons or spin–orbit coupling", "program": "dft", "known_error": "We have no test on such magnets, and in our tests on four magnetic dioxides of actinides HSE06 missed the measured gap by 0.3 eV on average."}, "notes": ["The least direct gap is taken within one spin.", "Spin–orbit coupling, which is left out, may narrow this gap.", "In our tests on 202 insulators with thallium, it took 0.15 eV off the gap in the median, and up to 1.0.", "HSE06 with spin–orbit coupling isn't set up here for magnets.", "Coordinates of k are in the reciprocal axes of the conventional cell.", "The remaining notes are on the crystal's structure and ground state.", "A partly filled 5f shell has several states in r²SCAN, and a calculation can end in one that is up to 0.1 eV per atom above the lowest, with another gap and another ranking of the magnetic orders.", "The ground state's moments on neptunium are the spins alone, without the orbital moments that spin–orbit coupling brings. The real moments on neptunium, and their order, may be quite different, or they may vanish.", "r²SCAN puts the filled 5f levels of neptunium too high and the empty ones too low, so the real gap may be much wider than r²SCAN's, as it was by 1.5 to 2 eV in our tests of three dioxides.", "r²SCAN+rVV10 can choose the wrong magnetic order, or give one to a crystal that really has none."], "caution": "The crystal's structure or ground state is in some doubt; see the notes after the results.", "values": {"band_gap_eV": 1.99, "gap_type": "between opposite spins", "valence_top_at": "zone-boundary point k = (0.5, 0.5, 0)", "conduction_bottom_at": "zone-boundary point k = (0.5, 0, −0.5)", "least_direct_gap_eV": 2.05, "least_direct_gap_at": "zone-boundary point k = (0.5, 0.5, 0)", "band_gap_with_spin_orbit_eV": null}, "structure": {"cell": {"a": 7.501, "b": 8.958, "c": 6.787, "beta": 94.46}, "sites": [["Tl", "2i", 0, 0.2498, 0], ["Sr", "1g", 0.5, 0, 0.5], ["Np", "1h", 0.5, 0.5, 0.5], ["Br", "2m", 0.2714, 0, 0.1216], ["Br", "2n", 0.3106, 0.5, 0.1441], ["Br", "4o", 0.2732, 0.2737, 0.6191]], "relaxed_in": "r²SCAN+rVV10", "starting_structure": "a calculated one from the Alexandria database"}, "ground_state": {"method": "r²SCAN+rVV10", "program": "dft", "energy_above_hull_meV_per_atom": 88, "band_gap_eV": 1.21, "magnetic_order": "ferromagnetic", "kind_of_order_is_decided_in_this_method": false}, "notes_on_the_results": {"notes": ["The valence top is in the minority spin, and the conduction bottom in the other.", "The remaining notes are on the crystal's structure and ground state.", "The magnetic order is undecided, since the lowest states are too close to rank with confidence.", "The magnetic order is in doubt, since the runs that ranked the orders may have filled the orbitals differently."]}, "run_times": {"this_property": ["HSE06 single point with band energies, 2 runs (12 atoms, 20 k-points, bands at 7 k-points, spin-polarised): 6.6 to 7.4 min each on 16 vCPUs (Intel Xeon).", "PBEsol+U single point, 2 runs (12 atoms, 8 k-points, spin-polarised): 16 s to 2.5 min each on 4 vCPUs (Intel Xeon).", "PBEsol+U search for the lowest filling of the orbitals (12 atoms, 8 k-points, spin-polarised, light settings): 3.4 min on 4 vCPUs (Intel Xeon).", "Together these used 4.1 vCPU-hours."]}}